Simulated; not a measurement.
{"formula": "Ba2Bi2S5", "space_group": "C2/m", "property": "lattice thermal conductivity", "of": {"temperature_K": 300}, "method": {"name": "the phonons' Boltzmann equation with three-phonon, four-phonon and isotope scattering, and wave-like tunnelling between branches, on forces from r²SCAN+rVV10", "program": "The DFT code, phono3py 4.13 and FourPhonon 1.3, with our own scripts for the force constants", "known_error": "In our test of r²SCAN near 300 K on 7 crystals with such strongly damped phonons, it was typically a factor of 1.4 from the measured value, and mostly too low."}, "notes": ["The crystal is taken as perfectly ordered, and any mixing of its elements on one kind of site, as in a solid solution, would usually lower the conductivity, and greatly if their masses differ widely.", "The conductivity is a mean over directions, for the perfect lattice as it is at 0 K, whether or not that survives to this temperature.", "The force constants were fitted to the forces in 158 randomly displaced supercells, with Born charges found by perturbation theory with r²SCAN.", "The strongest bonds set the cubic forces' share, which says little of a loosely held atom.", "The carriers' medians are weighted by the heat that each mode carries, and that of the free path needn't be the product of the other two. These medians follow whichever modes still carry the heat, so more scattering can raise them.", "Branches are counted from the lowest at each wavevector.", "The phonons' mesh has 1,170 wavevectors, and a listed mode's share of the heat is that of all its equivalent wavevectors together. The modes nearest Γ also stand for the longer waves that the mesh misses, so their shares, and those of the lowest frequencies, depend on the mesh.", "Tunnelling between branches is in the conductivity, and is left out of the shares of the heat and of the medians.", "Wavevectors q are in the reciprocal axes of the conventional cell.", "The vibrations are calculated without spin–orbit coupling, which can shift them with such heavy atoms.", "The remaining notes are on the crystal's structure and ground state.", "Without spin–orbit coupling, the gap in r²SCAN+rVV10 of a compound of Pb, Bi or Po can be far wider than the real one, as it is in PbTe and Bi₂Te₃.", "With spin–orbit coupling a gap in r²SCAN+rVV10 is usually too narrow, so it needn't be nearer the real one than the gap without."], "caution": "Some of these results are doubtful; see the notes after them.", "values": {"conductivity_W_per_m_K": 1.2, "conductivity_by_axis_W_per_m_K": {"a": 1.1, "b": 1.4, "c": 1.1}, "principal_conductivities_W_per_m_K": [1.0, 1.1, 1.4], "isotopically_pure_conductivity_W_per_m_K": 1.2, "conductivity_in_100_nm_grains_W_per_m_K": 0.97, "conductivity_by_axis_within_one_100_nm_grain_W_per_m_K": {"a": 0.92, "b": 1.1, "c": 0.97}, "frequency_below_which_heat_is_carried_in_100_nm_grains_cm-1": {"50%": 46, "90%": 181}, "percent_of_heat_by_the_lowest_three_branches_in_100_nm_grains": 52, "lattice_thermal_diffusivity_mm2_per_s": 0.89, "isochoric_heat_capacity_MJ_per_m3_K": 1.33, "heat_carriers": {"median_free_path_nm": 11, "median_speed_km_per_s": 1.8, "median_lifetime_ps": 5.9, "percent_of_heat_capacity_that_carries_half_the_heat": 1.1}, "frequency_below_which_heat_is_carried_cm-1": {"50%": 34, "90%": 156}, "percent_of_heat_by_frequency_cm-1": {"0 to 25": 35, "25 to 50": 27, "50 to 75": 11, "75 to 100": 8, "100 to 125": 5, "125 to 150": 3, "150 to 175": 2, "175 to 200": 2, "200 to 225": 3, "over 225": 4}, "percent_of_heat_by_branch": {"1": 20, "2": 24, "3": 18, "4": 2, "5": 3, "6": 2, "7 to 27": 30}, "modes_that_carry_the_most_heat": [{"branch": 2, "at": "q = (0, 1/13, 0)", "equivalent_wavevectors": 2, "frequency_cm-1": 9, "speed_km_per_s": 2.0, "lifetime_ps": 230, "percent_of_heat": 4.7}, {"branch": 1, "at": "q = (1/5, 0, −1/9)", "equivalent_wavevectors": 2, "frequency_cm-1": 10, "speed_km_per_s": 1.9, "lifetime_ps": 140, "percent_of_heat": 2.7}, {"branch": 1, "at": "q = (1/5, 0, 0)", "equivalent_wavevectors": 2, "frequency_cm-1": 10, "speed_km_per_s": 1.8, "lifetime_ps": 120, "percent_of_heat": 2.0}, {"branch": 3, "at": "q = (1/5, 1/13, −1/9)", "equivalent_wavevectors": 4, "frequency_cm-1": 27, "speed_km_per_s": 3.9, "lifetime_ps": 15, "percent_of_heat": 2.0}, {"branch": 3, "at": "q = (0, 1/13, 0)", "equivalent_wavevectors": 2, "frequency_cm-1": 21, "speed_km_per_s": 4.3, "lifetime_ps": 19, "percent_of_heat": 1.8}, {"branch": 2, "at": "q = (1/5, 0, 0)", "equivalent_wavevectors": 2, "frequency_cm-1": 10, "speed_km_per_s": 1.8, "lifetime_ps": 97, "percent_of_heat": 1.8}, {"branch": 3, "at": "q = (0, 1/13, 1/9)", "equivalent_wavevectors": 4, "frequency_cm-1": 27, "speed_km_per_s": 3.7, "lifetime_ps": 14, "percent_of_heat": 1.7}, {"branch": 3, "at": "q = (1/5, 1/13, 0)", "equivalent_wavevectors": 4, "frequency_cm-1": 30, "speed_km_per_s": 3.9, "lifetime_ps": 10, "percent_of_heat": 1.5}], "heat_capacity_weighted_anharmonic_linewidth_percent_of_frequency": 6.8, "cubic_forces_at_classical_thermal_displacements_percent_of_harmonic": 21, "four_phonon_percent_of_heat_carrying_phonons_scattering": 14, "tunnelling_percent_of_conductivity": 23}, "structure": {"cell": {"a": 14.515, "b": 5.364, "c": 8.436, "beta": 125.01}, "sites": [["Ba", "4i", 0.3808, 0, 0.7336], ["Bi", "4i", 0.1113, 0, 0.8082], ["S", "2a", 0, 0, 0], ["S", "4i", 0.122, 0, 0.492], ["S", "4i", 0.3553, 0, 0.0918]], "relaxed_in": "r²SCAN+rVV10", "starting_structure": "a calculated one from the Alexandria database"}, "ground_state": {"method": "r²SCAN+rVV10", "program": "dft", "energy_above_hull_meV_per_atom": 90, "magnetic_order": "none"}, "notes_on_the_results": {"notes": ["The direction of the lowest principal value lies 17° from the normal to a and b.", "The conductivity would be 14% higher without four-phonon scattering, and unchanged in the relaxation-time approximation.", "Our own correction for the longest sound waves, which phono3py's mesh samples poorly, gives 10% of the conductivity.", "The grains' walls are taken to scatter every phonon. The conductivity in grains includes 0.27 W/(m K) of tunnelling, which was calculated again with the walls' scattering added to the modes' widths. The values by axis within one grain include tunnelling.", "Tunnelling isn't calculated again for the mean values without four-phonon scattering and with one isotope of each element, but is held at 0.27 W/(m K).", "By the fitted force constants, the lowest optical mode at Γ is 53 cm⁻¹, with 50% of its kinetic energy on Ba and 46% on Bi; and the lowest mode of the waves that double the cell, at q = (0, 0, 1/2), is 28 cm⁻¹, moving the atoms mostly along a, with 67% of its kinetic energy on Bi and 27% on Ba. Under 40 cm⁻¹ the fit can be off by tens of cm⁻¹, and can hide a weak instability. A mode can be low because its atoms are heavy, so these shares needn't show which atom is held most loosely.", "At 300 K its phonons are strongly damped. Heat then also shifts their frequencies, which is left out, and can change the value by a third or more.", "A separate calculation of its harmonic spectrum, by frozen waves, found no imaginary mode at its own wavevectors."]}, "run_times": {"this_property": ["Drawing of randomly displaced supercells: 2 s on 4 vCPUs (AMD EPYC).", "r²SCAN+rVV10 single point, 146 runs: from 6 s (36 atoms, 6 k-points) to 31 s (27 atoms, 12 k-points) on 16 vCPUs, summing to 28 min.", "r²SCAN+rVV10 single point, 16 runs (27 atoms): from 14 s (6 k-points) to 22 s (2×2×2 k-mesh) on 4 vCPUs (AMD EPYC), summing to 4.5 min.", "r²SCAN DFPT permittivity and Born charges with their ground state (9 atoms, 72 k-points, 486-point k-mesh for the density and further k-points of its own for the field's response): 92 s on 16 vCPUs (AMD EPYC).", "phono3py and FourPhonon, phonon Boltzmann transport with three-phonon scattering and randomly sampled four-phonon processes, after a fit of force constants to given forces (9 atoms, 1,170 three-phonon q-points): 5.1 min on 16 vCPUs (AMD EPYC).", "Together these used 9.5 vCPU-hours."]}}